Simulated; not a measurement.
{"material": "amorphous Si₅₆N₄₄ at 2.637 g/cm³", "nominal_atomic_percent": {"N": 44.0, "Si": 56.0}, "how_its_cells_were_made": "Learned potentials (NEPs) cooled 6 melts of about 100 atoms (starting temperature 3500 to 3800 K) at 6.2 to 26 K/ps, at the stated density. Of several coolings of each, the amorphous one of lowest energy was annealed by the learned potential PET-MAD. The amorphous ones were 5 from NEP89 and 1 from the NEP fitted to PBEsol. VASP, in r²SCAN+rVV10 without spin, then relaxed each glass's atoms at 0 K. Springs hindered gas molecules from forming while it was hot. The density is an input. So fast a quench leaves far more dangling bonds than a real film has, and the composition may really crystallise or unmix.", "cell": "Number 6 of 6. One cell's values scatter about the glass's.", "atoms_in_the_cell": {"N": 44, "Si": 56}, "structure": {"method": "A learned potential's quench, last relaxed in r²SCAN+rVV10 by our DFT code.", "cubic_cell_side_angstrom": 11.129, "positions_angstrom": {"N": [[1.3, 4.47, 8.25], [8.28, 1.97, 5.89], [1.28, 4.81, 10.98], [7.85, 10.34, 7.09], [8.23, 10.37, 9.95], [1.68, 5.82, 2.54], [1.05, 2.28, 6.63], [3.42, 2.09, 5.53], [7.65, 7.92, 8.99], [6.38, 3.12, 4.22], [8.78, 4.47, 4.41], [1.52, 7.68, 11.06], [10.5, 0.3, 6.26], [3.75, 4.82, 9.57], [5.82, 0.72, 5.66], [1.47, 4.45, 5.19], [10.09, 4.21, 6.87], [2.77, 6.99, 8.42], [3.87, 4.1, 3.67], [5.99, 5.61, 8.22], [7.77, 1.79, 10.9], [6.32, 5.56, 5.47], [4.91, 9.82, 7.27], [10.06, 5.45, 9.5], [5.9, 3.15, 6.94], [5.82, 3.17, 9.72], [10.46, 6.49, 1.01], [2.98, 10.61, 1.28], [3.71, 4.78, 6.67], [9.08, 1.29, 8.42], [6.12, 5.44, 11.09], [6.75, 5.5, 2.71], [4.46, 1.44, 3.01], [6.34, 0.85, 8.49], [8.61, 4.31, 0.61], [3.04, 9.58, 9.58], [4.7, 1.27, 0.1], [9.94, 1.81, 1.65], [3.66, 4.77, 1.02], [2.17, 11.11, 7.26], [3.67, 1.9, 8.44], [4.31, 7.54, 10.99], [10.57, 2.81, 10.14], [6.11, 3.17, 1.52]], "Si": [[4.3, 9.65, 4.02], [0.46, 10.99, 7.57], [6.6, 2.23, 5.66], [2.88, 5.27, 8.18], [7.82, 7.67, 10.76], [2.84, 4.05, 10.84], [1.02, 6.23, 0.87], [0.35, 9.09, 10.76], [7.01, 4.62, 1.23], [0.9, 5.79, 4.15], [8.9, 0.62, 6.82], [4.33, 0.82, 4.66], [9.68, 6.01, 4.2], [6.03, 9.93, 2.28], [4.7, 6.1, 0.68], [8.9, 8.08, 5.05], [3.25, 9.86, 7.86], [6.19, 10.92, 7.12], [3.26, 1.7, 10.21], [10.78, 9.05, 8.47], [5.18, 2.99, 3.0], [7.8, 0.83, 9.49], [7.39, 6.62, 7.87], [5.5, 4.81, 9.64], [2.45, 9.59, 2.58], [8.46, 9.4, 8.51], [5.48, 6.81, 2.8], [2.25, 10.66, 10.76], [9.56, 5.65, 7.81], [10.64, 1.6, 8.95], [4.49, 0.38, 1.58], [2.65, 1.62, 7.03], [9.88, 7.52, 2.36], [6.11, 2.29, 0.05], [1.16, 7.79, 5.25], [8.59, 9.74, 2.52], [0.33, 9.12, 3.37], [5.77, 8.23, 0.73], [7.08, 4.69, 4.2], [10.18, 0.71, 2.84], [6.79, 7.28, 5.74], [9.04, 9.58, 0.2], [3.13, 3.83, 5.23], [2.93, 7.88, 9.99], [9.24, 2.65, 0.37], [5.4, 2.28, 8.34], [11.08, 1.64, 5.25], [2.78, 7.87, 6.89], [9.28, 5.81, 11.04], [3.35, 5.34, 2.59], [4.82, 8.52, 6.01], [10.49, 7.55, 6.72], [0.67, 3.96, 6.7], [5.46, 4.8, 6.77], [0.25, 4.36, 9.69], [9.41, 3.28, 5.53]]}}, "density": {"method": "It's an input.", "g_per_cm3": 2.64}, "pressure": {"method": "The static pressure at that density, in r²SCAN+rVV10 by our DFT code.", "known_error": "It was within 1.5 GPa of VASP's in 19 films. It depends on the quench, and isn't a prediction of a deposited film's stress.", "gpa": -2.8}, "thermal_conductivity": {"method": "Calculated by the harmonic theory of Allen and Feldman, in r²SCAN+rVV10 without spin, by our plane-wave PAW DFT code. That relaxed the cell's atoms again at its volume, to 0.003 eV/Å, and found its force constants by perturbation theory, at 500 eV and the k-point (¼, ¼, ¼). They were interpolated to 4×4×4 wavevectors, with the long-ranged forces of the Born charges. A mode's diffusivity sums its couplings to the others by the heat flux, and we gave that sum's delta function a Gaussian's standard deviation of 1.5 meV, which is four spacings of the lower half of the modes. The modes have Bose–Einstein statistics, and the structure is frozen at every temperature. Anharmonicity, the long free paths of sound waves, any electrons' heat and a film's interfaces are left out.", "known_error": "It failed its check, and can read far too low. For 17 films of silicon nitride, silicon and carbon at room temperature, it gave a median 0.7 of the measured value, and 0.4 to 1.0 for eight in ten. It told them apart no better than one constant does. Hydrogenated silicon came out at a third of the measured value, and a bulk diamond-like carbon at under a tenth. Three carbon films read 0.8 to 1.5 at room temperature, and 0.4 to 0.9 at 100 K.", "cautions": ["Some of these results are doubtful; see the notes after them."], "at_300_k_w_per_m_k": 0.979, "along_x_y_and_z_at_300_k_w_per_m_k": [1.04, 0.847, 1.05], "by_temperature_w_per_m_k": {"100 K": 0.424, "150 K": 0.644, "200 K": 0.798, "250 K": 0.904, "300 K": 0.979, "400 K": 1.07, "500 K": 1.13, "600 K": 1.16}, "notes_on_the_results": {"cautions": ["In this cell, halving or doubling the Gaussian changes the value at 100 K by 15%."]}}, "dielectric_response": {"method": "Perturbation theory in r²SCAN+rVV10 by our DFT code, on a shifted 2×2×2 mesh, with the ions' part from the harmonic modes at Γ. One soft mode can dominate that part in a cell.", "known_error": "These weren't checked against measurements, and defect levels in a quenched cell's gap can inflate them. In 16 cells the electronic constant was a median 7% above that of a method in VASP, and the static one 11%.", "electronic_dielectric_constant": 7.53, "static_dielectric_constant": 11.7, "mean_born_charges_e": {"N": -2.94, "Si": 2.31}}, "run_times": ["r²SCAN+rVV10 relaxation, perturbation theory with a field and Allen–Feldman sums in our DFT code (100 atoms): 743 s on 16 vCPUs (AMD EPYC)."]}